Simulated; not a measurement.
{"formula": "ZrS3", "space_group": "P2_1/m", "property": "the optical frequencies, with the atoms that move in each", "method": {"name": "lattice dynamics at Γ, starting from the crystal as relaxed in rVV10", "program": "VASP 6.6.1", "run_in": "rVV10", "as_run": ["VASP calculated the vibrations at Γ from displacements in rVV10, for the relaxed crystal."], "in_general": "The harmonic frequencies at the zone centre of the primitive cell are calculated in the ground state's own method and magnetic order, for a metal or an insulator. They leave out the longitudinal shift, anharmonicity and the rest of the zone, so they can't show that a crystal is stable. Against 15 or more crystals' measurements, r²SCAN's and HSE06's highest frequency was typically 2 or 3% off, more if soft. Our DFT code gives the force constants, or VASP the forces on displaced atoms, from which our own scripts take them. The scripts impose the crystal's symmetry and the acoustic sum rule, and find the modes."}, "notes": ["VASP calculated the vibrations at Γ from displacements in rVV10, for the relaxed crystal."], "structure": {"cell": {"a": 5.187, "b": 3.674, "c": 9.044, "beta": 96.86}, "sites": [["Zr", "2e", 0.2176, 0.25, 0.3437], ["S", "2e", 0.0248, 0.25, 0.8301], ["S", "2e", 0.6211, 0.25, 0.8351], ["S", "2e", 0.7383, 0.25, 0.4456]], "relaxed_in": "rVV10", "starting_structure": "a calculated one from the Materials Project"}, "values": {"lowest_optical_vibration_at_Γ_in_cm⁻¹": 76, "highest_vibration_at_Γ_without_the_longitudinal_shift_in_cm⁻¹": 498}, "notes_on_the_results": {"notes": ["Optical vibrations at Γ in cm⁻¹, each with the element that has the largest share of its kinetic energy: 76 (78% S), 91 (90% S), 92 (55% Zr), 113 (52% S), 121 (100% S), 128 (100% S), 146 (53% Zr), 204 (100% S), 218 (91% S), 223 (100% S), 224 (65% S), 225 (51% Zr), 258 (76% S), 262 (76% S), 269 (75% S), 284 (59% S), 301 (81% S), 313 (92% S), 330 (74% S), 493 (99% S), 498 (99% S). In a polar crystal these are the transverse frequencies.", "Each element's frequency in cm⁻¹, if one of its atoms moved in every primitive cell, all in step, with the other atoms held, as a root mean square over sites and directions: Zr 189 and S 257. That leaves out the forces between an atom and its own copies, the nearest 3.7 Å away, so an atom that moved alone could be far faster. The root mean square of all the frequencies at Γ, with the three acoustic ones as zero, is 242 cm⁻¹."]}, "run_times": {"this_calculation": ["VASP, rVV10 forces in one displaced cell for Γ phonons, 16 runs (8 atoms, 144 k-points): 89 s to 3.1 min each on 16 vCPUs, summing to 36 min."]}}